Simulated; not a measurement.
{"formula": "Ti3NbO8", "space_group": "P2/m", "property": "surface energy and work function", "of": {"face": "(0 0 1)", "terminations": ["O, with Ti at 0.91 Å beneath it as cut", "O, with Ti at 0.85 Å beneath it as cut"]}, "method": {"name": "r²SCAN+U (U = 1.4 eV on Ti) on a slab", "program": "dft", "known_error": "In our r²SCAN tests on four faces of Fe and Ni, work functions were 0.25 to 1.0 eV too low, and Fe's mean surface energy matched measurement; other magnets' are untested. No slab in those tests had a U."}, "notes": ["The slab was started in the crystal's magnetic order, and no other was tried at the face.", "The surface stress is rough: in our test on one face of a metal, it went from 0.8 to 1.9 N/m with the mesh and the thickness.", "The cut breaks 14.4 Ti–O (1.97 to 2.00 Å) bonds per nm², for the two new faces together.", "The slab's two sides differ, so its energy and stress are their means, and any pair of numbers is in the order of the terminations.", "With a U, the d or f electrons at a face may have several states, and no other was sought.", "The slab is bare and stoichiometric. A learned potential (PET-OMat) chose its cut and starting positions, from which r²SCAN+U relaxed it, with its middle held. A reconstruction may have been missed, and no other thickness was tried.", "The remaining notes are on the crystal's structure and ground state.", "r²SCAN+U can choose the wrong magnetic order, or give one to a crystal that really has none."], "caution": "The crystal's structure or ground state is in some doubt; see the notes after the results.", "values": {"mean_surface_energy_J_per_m2": 1.02, "work_function_eV": [5.34, 4.98], "mean_tensile_surface_stress_averaged_over_directions_N_per_m": 0.7, "outer_atoms_move_out_from_slab_middle_A": [{"O": 0.05}, {"O": 0.06}]}, "structure": {"cell": {"a": 4.66, "b": 2.983, "c": 9.328, "beta": 90.57}, "sites": [["Ti", "1a", 0, 0, 0], ["Ti", "2n", 0.496, 0.5, 0.759], ["Nb", "1c", 0, 0, 0.5], ["O", "2m", 0.2992, 0, 0.6553], ["O", "2m", 0.3103, 0, 0.1498], ["O", "2n", 0.1906, 0.5, 0.903], ["O", "2n", 0.2102, 0.5, 0.3974]], "relaxed_in": "r²SCAN+U (U = 1.4 eV on Ti)", "starting_structure": "a calculated one from the Materials Project", "slab": {"atoms": 24, "thickness_A": 18.7, "surface_cell": {"a": 2.98, "b": 4.66, "gamma": 90.0}}}, "ground_state": {"method": "r²SCAN+U", "program": "dft", "energy_above_hull_meV_per_atom": 17, "magnetic_order": "ferromagnetic", "kind_of_order_is_decided_in_this_method": false}, "notes_on_the_results": {"notes": ["Another cut of this face gives 1.03 J/m², as the mean of its two sides.", "The remaining notes are on the crystal's structure and ground state.", "Another structure of this formula, one from the Materials Project in space group C2/m, lies 10 meV per atom below the crystal.", "The magnetic order is undecided, since the lowest states are too close to rank with confidence.", "The ground state's Fermi level lies about 0.6 eV above a gap of about 2.1 eV, with 1 electron between them for every 12 atoms.", "The crystal comes out as a metal with its U, which suits insulators: a U favours moments, and an order of charges or orbitals that would open a gap can be missed."]}, "run_times": {"this_property": ["The learned potential PET-OMat, first guess at the structure, which DFT may not use (12 atoms): 9 s on 4 vCPUs (AMD EPYC).", "The learned potential PET-OMat, screening and relaxations of candidate slabs, 3 runs (at most 96 atoms): from 71 s (1 face) to 4.7 min (14 faces) on 16 vCPUs, summing to 7.1 min.", "r²SCAN+U relaxation in a fixed cell, 4 runs (spin-polarised, cell with vacuum): from 84 s (24 atoms, 104 k-points, 6 steps) to 3.0 min (36 atoms, 52 k-points, 11 steps) on 16 vCPUs (AMD EPYC), summing to 7.9 min.", "r²SCAN+U single point, 7 runs (spin-polarised): from 37 s (12 atoms, 1,596 k-points) to 1.9 min (24 atoms, 228 k-points, cell with vacuum) on 16 vCPUs (AMD EPYC), summing to 9.2 min.", "Together these used 6.5 vCPU-hours.", "These runs were for 4 cuts of its faces together."]}}